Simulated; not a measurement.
{"formula": "YNi2", "space_group": "P6/mmm", "property": "Bader charges", "method": {"name": "r²SCAN, with Bader's analysis of the density", "program": "our DFT code", "known_error": "In our tests on over 100 crystals, our DFT code's and VASP's mean charges of an element differed by 0.01 e in the median, and by about 0.3 e at most, in perchlorates, where our DFT code's match a calculation with all the electrons."}, "notes": ["A Bader charge is not an oxidation state: in a salt it's usually smaller, and in an alloy it also counts how the atoms share the space.", "Our own script averages the atoms' charges, and gives any maximum of the density on a bond between two like atoms of a non-metal or metalloid to those atoms.", "Electrons between the atoms, as in an electride, count as an atom's unless the density has a maximum there."], "caution": "The crystal's structure or ground state is in some doubt; see the notes after the results.", "structure": {"cell": {"a": 3.94, "c": 3.81}, "sites": [["Y", "1a", 0, 0, 0], ["Ni", "2d", "1/3", "2/3", 0.5]], "relaxed_in": "r²SCAN", "starting_structure": "a calculated one from the Alexandria database"}, "values": {"mean_charges_e": {"Y": 1.71, "Ni": -0.86}, "mean_basin_volumes_Å3": {"Y": 15.1, "Ni": 18.0}}, "ground_state": {"method": "r²SCAN", "program": "our DFT code", "energy_above_hull_meV_per_atom": 28, "magnetic_order": "antiferromagnetic"}, "notes_on_the_results": {"notes": ["The remaining notes are on the crystal's structure and ground state.", "Another structure of this formula, one from the Materials Project in space group Fd-3m, lies 23 meV per atom below the crystal.", "DFT often gives a metal weak moments that the real one lacks, so this one's may not be real."]}, "run_times": {"this_property": ["Our DFT code, r²SCAN single point with Bader charges (6 atoms, 2,601 k-points, spin-polarised): 20 s on 16 vCPUs (AMD EPYC)."]}}